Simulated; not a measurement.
{"series": "Ru(CH2CHCHCH2)*, on the clean faces of conductors", "what_changes": "the face", "about": "These values are gathered from the members' own records, and the series may have further members that aren't given here. A pair of members is compared in the methods that have both. The methods disagree on it if two put it in opposite orders, each by more than any stated margin, and it's otherwise too close to tell if one is within that margin. Signs are counted likewise. A percentage is null where the mean size is within the margin. Agreement between methods doesn't show that they're right.", "quantities": [{"quantity": "the energy of Ru(solid) + 4 CH4(g) → Ru(CH2CHCHCH2)* + 5 H2(g), in eV", "methods_and_checks": ["Plane-wave PAW DFT. rev-vdW-DF2 made the structures and vibrations, from starts that learned potentials proposed, and r²SCAN+rVV10, optB88-vdW and RPBE are single points on those structures. optB88-vdW is close kin to rev-vdW-DF2, so their agreement shows little, and RPBE has no dispersion, so it binds large fragments too weakly. A star marks what is adsorbed. Each fragment is alone in its cell on a clean face, where a film that grows is crowded and rough. Energies are electronic, with no zero-point energy unless they say so. Against 9 binding energies of H, O and small molecules on Ru, Rh and Ir, derived from measurements, the mean absolute error was 0.33 eV (29% of the mean size) in rev-vdW-DF2, 0.49 (43%) in r²SCAN+rVV10, 0.33 (29%) in optB88-vdW and 0.29 (25%) in RPBE. In rev-vdW-DF2, all of them were too strong. RPBE's error is mostly that of NH₃ and two alkanes, which it binds too weakly or not at all. In rev-vdW-DF2, 7 differences between them of over 0.2 eV (0.61 on average) were 25% off, and 100% had the right sign. So rev-vdW-DF2 missed our pass mark (0.2 eV and 25%, with differences under 50% off and 85% right in sign). Trends between faces are barely tested. No measured case had a halogen, a precursor or a large ligand, or was on Mo or a compound. In all 26 whole reactions that were checked against tabulated enthalpies (of metal halides, carbonyls and RuO₄), all four methods put the way from the gaseous precursor to the film too far uphill, by a mean 1.6 to 1.9 eV a molecule (47% to 57% of the mean size). Their spread doesn't show this error, and how it's shared among the steps is unknown."], "members": [{"member": "Ru(0001)", "rev-vdW-DF2": 3.79, "r²SCAN+rVV10": 3.99, "optB88-vdW": 3.83, "RPBE": 5.17}, {"member": "Ru(10-11)", "rev-vdW-DF2": 3.0, "r²SCAN+rVV10": 3.21, "optB88-vdW": 2.97, "RPBE": 4.41}, {"member": "Ru(10-15)", "rev-vdW-DF2": 2.17, "r²SCAN+rVV10": 2.33, "optB88-vdW": 2.2, "RPBE": 3.61}], "agreement": {"margin": 0.05, "all methods but RPBE": {"on_each_member's_sign": {"agree": 3, "disagree": 0}, "on_each_pair's_order": {"agree": 3, "disagree": 0}}, "all methods": {"on_each_member's_sign": {"agree": 3, "disagree": 0}, "on_each_pair's_order": {"agree": 3, "disagree": 0}}, "r²SCAN+rVV10 against rev-vdW-DF2": {"on_each_member's_sign": {"agree": 3, "disagree": 0}, "on_each_pair's_order": {"agree": 3, "disagree": 0}, "mean_difference": 0.19, "mean_absolute_difference_as_percent_of_the_mean_size": 6.4, "mean_absolute_difference_in_changes_between_members_as_percent_of_their_mean_size": 3.1}, "optB88-vdW against rev-vdW-DF2": {"on_each_member's_sign": {"agree": 3, "disagree": 0}, "on_each_pair's_order": {"agree": 3, "disagree": 0}, "mean_difference": 0.0133, "mean_absolute_difference_as_percent_of_the_mean_size": 1.1, "mean_absolute_difference_in_changes_between_members_as_percent_of_their_mean_size": 4.3}, "RPBE against rev-vdW-DF2": {"on_each_member's_sign": {"agree": 3, "disagree": 0}, "on_each_pair's_order": {"agree": 3, "disagree": 0}, "mean_difference": 1.41, "mean_absolute_difference_as_percent_of_the_mean_size": 47.2, "mean_absolute_difference_in_changes_between_members_as_percent_of_their_mean_size": 3.7}}}]}